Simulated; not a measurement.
{"formula": "V2O3", "space_group": "P1", "property": "effective masses", "method": {"name": "r²SCAN+U without spin–orbit coupling or phonons, as the bare bands' conductivity masses, averaged over each edge's carriers at 300 K", "program": "The DFT code and BoltzTraP2 26.3.1"}, "notes": ["A carrier's mass is the harmonic mean over directions.", "The distance to the next band is the least at one k-point, among the states within 0.1 eV of the edge.", "The moments are held in their order, which a real crystal may have lost at 300 K. Another order, even of nearly the same energy, can halve or double a heavy mass.", "These masses can depend strongly on the U, and with the same U two codes differed by a quarter in one of our tests. Real carriers in such a crystal may hop as small polarons, which are left out.", "The remaining notes are on the crystal's structure and ground state.", "In our tests on oxides, the gap in r²SCAN with a U missed measured ones by 0.5 eV on average, and was about as often too wide as too narrow.", "r²SCAN+U can choose the wrong magnetic order, or give one to a crystal that really has none."], "caution": "Some of these results are doubtful; see the notes after them.", "structure": {"cell": {"a": 3.033, "b": 6.519, "c": 7.662, "alpha": 79.9, "beta": 89.86, "gamma": 76.57}, "sites": [["V", "1a", 0, 0, 0], ["V", "1a", 0.056, 0.8999, 0.6571], ["V", "1a", 0.3322, 0.3486, 0.6134], ["V", "1a", 0.377, 0.2486, 0.2712], ["V", "1a", 0.6352, 0.6873, 0.3154], ["V", "1a", 0.6982, 0.5614, 0.9532], ["O", "1a", 0.1529, 0.7013, 0.4759], ["O", "1a", 0.1603, 0.6262, 0.1341], ["O", "1a", 0.2273, 0.55, 0.7924], ["O", "1a", 0.4767, 0.0561, 0.5143], ["O", "1a", 0.5083, 0.9728, 0.1756], ["O", "1a", 0.568, 0.8711, 0.8594], ["O", "1a", 0.8156, 0.378, 0.4119], ["O", "1a", 0.8587, 0.2773, 0.0956], ["O", "1a", 0.9097, 0.1935, 0.7572]], "relaxed_in": "r²SCAN+U (U = 1 eV on V)", "starting_structure": "a calculated one from the Materials Project"}, "values": {"electron_mass_mₑ": 20, "electron_masses_by_direction_mₑ": {"at 16° from c": 14, "at 24° from [110]": 23, "at 21° from the normal to the bc plane": 32}, "electron_density_of_states_mass_mₑ": 11, "effective_density_of_conduction_states_at_300_K_per_cm3": 8.5e+20, "distance_to_the_next_conduction_band_of_its_spin_eV": 0.02, "hole_mass_mₑ": 17, "hole_masses_by_direction_mₑ": {"at 7° from c": 8.7, "at 13° from the normal to the bc plane": 31, "at 14° from b": 34}, "hole_density_of_states_mass_mₑ": 13, "effective_density_of_valence_states_at_300_K_per_cm3": 1.2e+21, "distance_to_the_next_valence_band_of_its_spin_eV": 0.01}, "ground_state": {"method": "r²SCAN+U", "program": "dft", "energy_above_hull_meV_per_atom": 65, "magnetic_order": "antiferromagnetic"}, "notes_on_the_results": {"notes": ["The gap of these bands, 1.44 eV, is well under HSE06's, 2.92, but HSE06 can overstate the gaps of such compounds, so either may be the nearer.", "The magnetic cell is twice as large as the crystal's primitive cell. That folds the bands, so the next band can be the same one, brought from another wavevector.", "The remaining notes are on the crystal's structure and ground state.", "The crystal's structure is within 0.1 Å of space group C2.", "The crystal lies 65 meV per atom above another structure of this formula, a measured one (COD 1532125) in space group C2/c."], "on_the_method": {"known_error": "We have no test on magnets or on bands as narrow as its electrons' and holes', whose masses depend strongly on the functional and the U, and whose real carriers often hop as small polarons."}}, "run_times": {"this_property": ["r²SCAN+U single point with band energies, 4 runs (30 atoms, 144 k-points, spin-polarised): from 87 s (bands at 100 k-points) to 3.9 min (bands at 320 k-points) on 16 vCPUs (AMD EPYC), summing to 11 min.", "BoltzTraP2, band interpolation and Boltzmann transport (30 atoms, 20 bands, 363 irreducible k-points): 8 s on 4 vCPUs (AMD EPYC).", "Together these used 3.0 vCPU-hours."]}}